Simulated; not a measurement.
{"formula": "VNi5Zn4", "space_group": "P4/mmm", "property": "magnetic ground state among collinear orders", "method": {"name": "r²SCAN", "program": "dft", "known_error": "On metals of V to Ni other than oxides and halides in our tests, it told rightly whether a magnet has a net moment or is an antiferromagnet in 82 of 96, made strong magnets' net moments 14% too large on average, and gave moments to 13 of 22 that have no magnetic order. Its competing phases and elements may have used any of our builds. Put on one zero, their energies agreed within 0.13 meV per atom in nine of ten, but about one magnetic run in fifty ended in another state."}, "structure": {"cell": {"a": 2.625, "c": 16.806}, "sites": [["V", "1a", 0, 0, 0], ["Ni", "1d", 0.5, 0.5, 0.5], ["Ni", "2h", 0.5, 0.5, 0.1022], ["Ni", "2h", 0.5, 0.5, 0.3019], ["Zn", "2g", 0, 0, 0.2033], ["Zn", "2g", 0, 0, 0.4011]], "relaxed_in": "r²SCAN", "starting_structure": "a calculated one from the Alexandria database"}, "values": {"magnetic_order": "none", "kind_of_order_is_decided_in_this_method": true, "net_moment_μB_per_formula_unit": 0.0}, "ground_state": {"method": "r²SCAN", "program": "dft", "energy_above_hull_meV_per_atom": 10}, "notes_on_the_results": {"notes": ["Weak moments appear on a coarse mesh of k-points, but not on the finest."]}}